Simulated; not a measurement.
{"formula": "NaYRuH6", "space_group": "F-43m", "property": "spin–orbit splittings at the band edges", "method": {"name": "r²SCAN with spin–orbit coupling", "program": "dft", "known_error": "In our tests on 11 semiconductors with no atom heavier than tellurium, r²SCAN's split-off energies were typically 5% under the measured ones (in Carrier and Wei, arXiv:cond-mat/0403409), while its gaps are usually too narrow, and its spin splittings have had only one test against measurement (Sakano et al., arXiv:1205.3005)."}, "notes": ["The bands, and so the gap, were made self-consistent with spin–orbit coupling, with no atom moved.", "Coordinates of k are in the reciprocal axes of the conventional cell.", "The remaining notes are on the crystal's structure and ground state.", "The gap in r²SCAN is typically 20 to 30% too narrow, by our tests."], "structure": {"cell": {"a": 6.994}, "sites": [["Na", "4a", 0, 0, 0], ["Y", "4b", 0.5, 0.5, 0.5], ["Ru", "4c", 0.25, 0.25, 0.25], ["H", "24g", 0.0075, 0.25, 0.25]], "relaxed_in": "r²SCAN", "starting_structure": "a calculated one, made by putting other elements into a structure from the Materials Project or the Crystallography Open Database and relaxing it with the learned potential PET-OMat"}, "values": {"r²SCAN_gap_without_the_coupling_eV": 2.93, "r²SCAN_gap_with_the_coupling_eV": 2.85, "valence_top_at": "near k = (0.67, 0.67, 0)", "conduction_bottom_at": "X", "valence_spin_splitting_meV": 80, "conduction_spin_splitting_meV": 0, "conduction_spin_splitting_coefficient_α_eV_Å": 0.07}, "ground_state": {"method": "r²SCAN", "program": "dft", "energy_above_hull_meV_per_atom": 0, "magnetic_order": "none"}, "notes_on_the_results": {"notes": ["Without the coupling, the valence edge at W has three levels within 215 meV. With it, the second pair of levels there lies 168 meV lower than the first, and the third 254 meV lower. The closest fit to one threefold level has a split-off energy of 169 meV, with the reverse of the coupling's sign in p orbitals. That doesn't count as a value, since unrelated levels can fit an energy so far under their spread by chance.", "Without the coupling, the conduction edge isn't a threefold level that lies clear of the other bands, so it gets no split-off energy.", "Spins at the valence edge: the band's two branches lie 80 meV apart. The edge is a valley away from the k-points at which time reversal makes them meet, so it has no linear coefficient.", "Spins at the conduction edge: the band's two branches lie within 1 meV of each other. Near X they part by 2αk, with a linear coefficient α of 0.07 eV Å across [1 0 0] and next to nothing along it. The spins turn the opposite way to k as k goes round the point, in Dresselhaus's pattern. Their component along any one axis makes up at most 50% of their squared length, with each direction of k weighted by its splitting squared. The points that are equivalent to it, or nearly, have other axes, and over them all the share is 33%. Rashba's pattern makes up 0% of the spins' squared length, with the same weights."]}, "run_times": {"this_property": ["r²SCAN+SOC single point with band energies (9 atoms, 5×5×5 k-mesh, with a search for the band edges over many further k-points): 7 s on 16 vCPUs (AMD EPYC)."]}}